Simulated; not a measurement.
{"formula": "Cs3Bi(AsO4)2", "space_group": "P-3m1", "property": "refractive index and optical absorption", "method": {"name": "r²SCAN with spin–orbit coupling, by independent particles, with the shift that would give HSE06's gap without the coupling, and without excitons, local fields or phonons", "program": "dft", "known_error": "In our tests it missed 15 measured gaps of compounds of Tl, Pb or Bi by 0.4 eV on average, mostly too low, and eight refractive indices were 4% too high."}, "notes": ["Each transition is smeared by 0.1 eV, which limits how well an onset is placed.", "The remaining notes are on the crystal's structure and ground state.", "With spin–orbit coupling a gap in r²SCAN is usually too narrow, so it needn't be nearer the real one than the gap without."], "structure": {"cell": {"a": 6.071, "c": 8.631}, "sites": [["Cs", "1a", 0, 0, 0], ["Cs", "2d", "1/3", "2/3", 0.249], ["Bi", "1b", 0, 0, 0.5], ["As", "2d", "1/3", "2/3", 0.7238], ["O", "2d", "1/3", "2/3", 0.9165], ["O", "6i", 0.1801, 0.8199, 0.6586]], "relaxed_in": "r²SCAN", "starting_structure": "a calculated one from the Alexandria database"}, "values": {"refractive_index_at_long_wavelengths": 1.82, "electronic_permittivity": 3.31, "refractive_index_at_589_nm": 1.86, "birefringence_at_long_wavelengths": 0.005, "birefringence_at_589_nm": 0.004, "abbe_number": 28, "onset_of_direct_absorption_at_1_per_μm_eV": 4.39, "onset_above_band_gap_eV": 0.79, "onset_of_direct_absorption_at_10_per_μm_eV": 4.7, "direct_absorption_at_589_nm_per_μm": 0, "efficiency_of_an_ideal_solar_cell_0.5_μm_thick_by_direct_absorption_percent": 0.0}, "ground_state": {"method": "r²SCAN", "program": "dft", "energy_above_hull_meV_per_atom": 0, "magnetic_order": "none"}, "notes_on_the_results": {"notes": ["Every transition is moved up by 1.03 eV, which without the coupling would make the least direct gap 4.55 eV, as in HSE06. The coupling narrows r²SCAN's least direct gap by 0.45 eV, to 3.07 eV, which the shift makes 4.10 eV. It narrows r²SCAN's band gap by 0.46 eV, and the same change turns the 4.06 eV in HSE06 into 3.60 eV.", "Some polarisation reaches 1 per μm at 4.22 eV, and at 4.52 eV all of them do, a spread of 0.30 eV. By axis, it is first reached at 4.52 eV across c and 4.22 eV along c.", "Up to 11 eV, the mean ε₂, smoothed by 0.1 eV, has peaks of 3.1 at 4.9 eV, 3.0 at 6.3 eV, 2.5 at 7.2 eV and 2.1 at 7.9 eV.", "Without the coupling, by the same functional and shift, absorption would reach 1 per μm at 5.05 eV, which is 0.99 eV above its band gap of 4.06 eV; the spread between polarisations would be 0.23 eV; the index at 589 nm would be 1.83; the Abbe number would be 34.0; a film's efficiency would be 0.0%.", "The remaining notes are on the crystal's structure and ground state.", "Without spin–orbit coupling, a wide gap in r²SCAN of an oxide of Bi is typically within about 10% of the measured edge of absorption."]}, "run_times": {"this_property": ["HSE06 single point with band energies (14 atoms, 18 k-points, bands at 3 k-points): 15 s on 16 vCPUs (AMD EPYC).", "r²SCAN+SOC single point with band energies (14 atoms, 36 k-points, with a search for the band edges over many further k-points): 11 s on 16 vCPUs (AMD EPYC).", "r²SCAN+SOC single point with independent-particle optics (14 atoms, 72 k-points, 4,608-point k-mesh for the optics, 228 bands): 10 min on 16 vCPUs (AMD EPYC).", "r²SCAN single point with independent-particle optics (14 atoms, 72 k-points, 4,608-point k-mesh for the optics, 114 bands): 71 s on 16 vCPUs (AMD EPYC).", "r²SCAN single point with independent-particle optics (14 atoms, 72 k-points, 114 bands, k·p interpolation between the k-points): 37 s on 4 vCPUs (AMD EPYC).", "Together these used 3.2 vCPU-hours."]}}